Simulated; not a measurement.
{"formula": "BaMn2F6", "space_group": "P-31m", "property": "refractive index and optical absorption", "method": {"name": "r²SCAN+U by independent particles, moved to HSE06's gap, without excitons, local fields, phonons or spin–orbit coupling", "program": "dft", "known_error": "We have no test on magnets, and in our tests on 54 other crystals with direct gaps over 1.2 eV, it missed the refractive index measured below the gap by 3% on average."}, "notes": ["In a magnet one shift for all transitions is crude, and those within an ion's own shell, which colour many such crystals, are missing.", "The onsets share the error of HSE06's gap. We have no test on such salts of divalent manganese, and in our tests on ten ionic halides without moments, to which it gave 4 to 6 eV, HSE06 was 1.1 to 2.6 eV narrower than the measured band gap.", "The remaining notes are on the crystal's structure and ground state.", "In our tests on five chlorides and bromides, the gap in r²SCAN with a U was up to 1.5 eV too narrow. We have tested no fluoride, whose gap may be several eV too narrow.", "r²SCAN+U can choose the wrong magnetic order, or give one to a crystal that really has none."], "caution": "The crystal's structure or ground state is in some doubt; see the notes after the results.", "values": {"refractive_index_at_long_wavelengths": 1.46, "electronic_permittivity": 2.14, "refractive_index_at_589_nm": 1.47, "birefringence_at_long_wavelengths": 0.005, "birefringence_at_589_nm": 0.005, "abbe_number": 76, "onset_of_direct_absorption_at_1_per_μm_eV": 6.07, "onset_above_band_gap_eV": 1.47, "onset_of_direct_absorption_at_10_per_μm_eV": 8.66, "direct_absorption_at_589_nm_per_μm": 0, "efficiency_of_an_ideal_solar_cell_0.5_μm_thick_by_direct_absorption_percent": 0.0}, "structure": {"cell": {"a": 5.602, "c": 5.535}, "sites": [["Ba", "1a", 0, 0, 0], ["Mn", "2d", "1/3", "2/3", 0.5], ["F", "6k", 0.3701, 0, 0.2901]], "relaxed_in": "r²SCAN+U (U = 1.7 eV on Mn)", "starting_structure": "a calculated one from the Alexandria database"}, "ground_state": {"method": "r²SCAN+U", "program": "dft", "energy_above_hull_meV_per_atom": 26, "magnetic_order": "ferromagnetic", "kind_of_order_is_decided_in_this_method": false}, "notes_on_the_results": {"notes": ["Every transition is moved up by 1.18 eV, which makes the least direct gap 4.79 eV, as in HSE06. The band gap in HSE06 is 4.60 eV, and without phonons nothing is absorbed between the two.", "The transition across r²SCAN+U's least direct gap, at Γ, is forbidden or nearly so: its Kane energy 2|p|²/m is under 0.01 eV. No transition at that point up to 3.0 eV higher has a mean Kane energy of 1 eV.", "Direct absorption that is under 1 per μm, but can still matter in a thick piece, begins at the least direct gap of 4.79 eV.", "Some polarisation reaches 1 per μm at 5.95 eV, and at 6.36 eV all of them do, a spread of 0.41 eV. By axis, it is first reached at 5.95 eV across c and 6.36 eV along c.", "Up to 12 eV, the mean ε₂, smoothed, has peaks of 0.30 at 7.8 eV and 2.0 at 10.4 eV.", "The remaining notes are on the crystal's structure and ground state.", "The magnetic order is undecided, since the lowest states are too close to rank with confidence.", "The gap depends on the order: in r²SCAN+U and on the same k-points, another state, with opposed spins and no net moment, has a gap that is 0.25 eV wider."]}, "run_times": {"this_property": ["HSE06 single point with band energies (9 atoms, 4×4×4 k-mesh, bands at 1 k-point, spin-polarised): 31 s on 16 vCPUs (AMD EPYC).", "r²SCAN+U single point with independent-particle optics, 2 runs (9 atoms, 384 k-points, spin-polarised): 49 s (1 k-point for the optics, 33 empty bands) and 17 min (47 empty bands) on 4 vCPUs (AMD EPYC).", "Together these used 78 vCPU-minutes."]}}